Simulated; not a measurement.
{"formula": "Ca11Au4Sn9", "space_group": "Cmmm", "property": "Mössbauer parameters", "of": {"nucleus": "119Sn"}, "method": {"name": "r²SCAN", "program": "dft", "known_error": "In our tests its isomer shifts missed 27 measured ones by 0.12 mm/s on average, and its splittings were typically a quarter off, and too large for tin(II)."}, "notes": ["The parameters are for atoms at rest. Velocities are for the γ ray of 23.87 keV. The splitting has the sign of eQVzz, for the excited level's tabulated quadrupole moment Q of −132 mb (Stone, IAEA, INDC(NDS)-0833, 2021). A site's number counts its element's sites in the structure's order.", "The isomer shift is against CaSnO₃ or SnO₂, from the density at the nucleus by a straight line that is fitted to the measured shifts of 27 sites. How well it ranks similar crystals hasn't been tested.", "Spin–orbit coupling is left out, which can move the gradients at and beside Au and Sn. In our tests it moved some heavy elements' by next to nothing, and Bi's in Bi₂Se₃ by over half."], "caution": "Some of these results are doubtful; see the notes after them.", "structure": {"cell": {"a": 14.692, "b": 22.043, "c": 3.904}, "sites": [["Ca", "2a", 0, 0, 0], ["Ca", "4g", 0.3091, 0, 0], ["Ca", "4i", 0, 0.1596, 0], ["Ca", "4i", 0, 0.3716, 0], ["Ca", "8p", 0.2386, 0.1724, 0], ["Au", "8q", 0.1525, 0.3981, 0.5], ["Sn", "2c", 0.5, 0, 0.5], ["Sn", "8q", 0.1036, 0.2634, 0.5], ["Sn", "8q", 0.1473, 0.0694, 0.5]], "relaxed_in": "r²SCAN", "starting_structure": "a calculated one from the Alexandria database"}, "values": {"sites": {"Sn1": {"isomer_shift_mm_per_s": 2.19, "quadrupole_splitting_mm_per_s": null}, "Sn2": {"isomer_shift_mm_per_s": 2.1, "quadrupole_splitting_mm_per_s": 0.63, "Vzz_1e21_V_per_m2": -7.48, "asymmetry": 0.27, "Vzz_axis": "at 84° to its shortest bond (to Sn)"}, "Sn3": {"isomer_shift_mm_per_s": 2.14, "quadrupole_splitting_mm_per_s": 0.6, "Vzz_1e21_V_per_m2": -7.0, "asymmetry": 0.44, "Vzz_axis": "along a"}}, "mean_isomer_shift_mm_per_s": 2.13}, "ground_state": {"method": "r²SCAN", "program": "dft", "energy_above_hull_meV_per_atom": 52, "magnetic_order": "none"}, "notes_on_the_results": {"notes": ["At Sn1 the quadrupole splitting comes out as 0.09 mm/s in size. That isn't given as a value, since a coarser mesh of k-points changes it by 0.09 mm/s.", "By Löwdin's projections, Sn2's valence shell holds 1.49 s and 3.10 p electrons, of which the p orbital along the axis of Vzz holds 1.14 electrons, and the two across it 0.98 each on average; Sn3's valence shell holds 1.50 s and 3.08 p electrons, of which the p orbital along the axis of Vzz holds 1.13 electrons, and the two across it 0.97 each on average. These counts move charge from anions to cations, so they compare only between sites with like neighbours, and to about 0.03 electron. In our tests an imbalance of under 0.2 electron followed the gradient poorly. In a few test crystals an s electron was worth about +3.6 mm/s of shift, and a p electron −0.4."]}, "run_times": {"this_property": ["r²SCAN single point with electric field gradients, 2 runs (24 atoms): 17 s (288 k-points) and 20 s (168 k-points) on 16 vCPUs.", "r²SCAN single point (24 atoms, 168 k-points): 32 s on 16 vCPUs (Intel Xeon).", "Together these used 18 vCPU-minutes."]}}